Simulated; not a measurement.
{"formula": "CoAgZn6", "space_group": "P4/mmm", "property": "magnetic ground state among collinear orders", "method": {"name": "r²SCAN", "program": "dft", "known_error": "On metals of V to Ni other than oxides and halides in our tests, it told rightly whether a magnet has a net moment or is an antiferromagnet in 82 of 96, made strong magnets' net moments 14% too large on average, and gave moments to 13 of 22 that have no magnetic order. Its competing phases and elements may have used any of our builds. Put on one zero, their energies agreed within 0.13 meV per atom in nine of ten, but about one magnetic run in fifty ended in another state."}, "notes": ["The moments are spins alone, and a site's is that within a sphere whose radius is about 0.4 of its atom's shortest bond.", "The polarisation is averaged over about 0.1 eV.", "Moments that are too large can reverse the polarisation's sign, as they do in iron.", "r²SCAN puts the magnetic metals Cr, Fe and Co too low in energy beside many of their compounds, so one that has been made can seem unstable, most of all where that element is among its competing phases.", "In our tests r²SCAN made most magnetic metals' net moments too large, a few by over half. A weak moment can be several times too large, and even a large one may not be real."], "caution": "Some of these results are doubtful; see the notes after them.", "structure": {"cell": {"a": 3.747, "c": 7.844}, "sites": [["Co", "1a", 0, 0, 0], ["Ag", "1b", 0, 0, 0.5], ["Zn", "1c", 0.5, 0.5, 0], ["Zn", "1d", 0.5, 0.5, 0.5], ["Zn", "4i", 0, 0.5, 0.2368]], "relaxed_in": "r²SCAN", "starting_structure": "a calculated one from the Alexandria database"}, "values": {"magnetic_order": "ferromagnetic", "kind_of_order_is_decided_in_this_method": true, "net_moment_μB_per_formula_unit": 1.33, "magnetisation_T": 0.14, "site_moments_μB": {"Co": 1.49}, "spin_polarisation_at_fermi_level_percent": 4, "list_of_orders": [{"order": "parallel spins", "energy_meV_per_magnetic_atom": 0}, {"order": "spins opposed in none of the Co–Co pairs at 3.74 Å and all at 7.89 Å", "energy_meV_per_magnetic_atom": 15.7}, {"order": "spins opposed in half of the Co–Co pairs at 3.74 Å and none at 7.89 Å (1.2 μB on Co)", "energy_meV_per_magnetic_atom": 30}, {"order": "spins opposed in half of the Co–Co pairs at 3.74 Å and all at 7.89 Å", "energy_meV_per_magnetic_atom": 38}, {"order": "spins opposed in all of the Co–Co pairs at 3.74 Å and none at 7.89 Å", "energy_meV_per_magnetic_atom": 57}]}, "ground_state": {"method": "r²SCAN", "program": "dft", "energy_above_hull_meV_per_atom": 60}, "notes_on_the_results": {"notes": ["By their coarse meshes of k-points, the list's energies can be several meV off.", "This is the lowest state found from 15 collinear starts. The list's distances and energies, per Co, are from rougher runs with fewer k-points, on one structure close to the final one. With the two compared states relaxed and with the full k-points, the best other state lies 4.3 meV per Co higher. The list leaves out further states, from +63 up."]}}